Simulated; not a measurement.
{"formula": "ZnSe", "space_group": "F-43m", "property": "the optical frequencies, with the atoms that move in each", "method": {"name": "lattice dynamics at Γ, starting from the crystal as relaxed in OFR2", "program": "VASP 6.6.1", "run_in": "OFR2", "as_run": ["VASP calculated the vibrations at Γ from displacements in OFR2, for the relaxed crystal."], "in_general": "The harmonic frequencies at the zone centre of the primitive cell are calculated in the ground state's own method and magnetic order, for a metal or an insulator. They leave out the longitudinal shift, anharmonicity and the rest of the zone, so they can't show that a crystal is stable. Against 15 or more crystals' measurements, r²SCAN's and HSE06's highest frequency was typically 2 or 3% off, more if soft. Our DFT code gives the force constants, or VASP the forces on displaced atoms, from which our own scripts take them. The scripts impose the crystal's symmetry and the acoustic sum rule, and find the modes."}, "notes": ["VASP calculated the vibrations at Γ from displacements in OFR2, for the relaxed crystal."], "values": {"lowest_optical_vibration_at_Γ_in_cm⁻¹": 209, "highest_vibration_at_Γ_without_the_longitudinal_shift_in_cm⁻¹": 209}, "structure": {"cell": {"a": 5.63}, "sites": [["Zn", "4a", 0, 0, 0], ["Se", "4c", 0.25, 0.25, 0.25]], "relaxed_in": "OFR2", "starting_structure": "a measured one from the Crystallography Open Database"}, "notes_on_the_results": {"notes": ["Optical vibrations at Γ in cm⁻¹: 209 (×3). Its kinetic energy is 55% Zn and 45% Se. In a polar crystal these are the transverse frequencies.", "Each element's frequency in cm⁻¹, if one of its atoms moved in every primitive cell, all in step, with the other atoms held, as a root mean square over sites and directions: Zn 155 and Se 141. That leaves out the forces between an atom and its own copies, the nearest 4.0 Å away, so an atom that moved alone could be far faster. The root mean square of all the frequencies at Γ, with the three acoustic ones as zero, is 148 cm⁻¹."]}, "run_times": {"this_calculation": ["VASP, OFR2 forces in one displaced cell for Γ phonons, 4 runs (2 atoms, 7×7×7 k-mesh): 16 to 19 s each on 16 vCPUs (AMD EPYC), summing to 71 s."]}}